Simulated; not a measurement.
{"material": "monolayer WS₂ on ZrSiSe", "family": "contacts to monolayer semiconductors", "design": {"channel": "WS2", "contact": "ZrSiSe", "face": null}, "system": "monolayer WS₂ on ZrSiSe", "channel": "WS₂", "contact": "ZrSiSe", "contact_structure": "ZrSiS type", "contact_face": "(001)", "method": "One unstrained sheet on a slab of the contact, relaxed in r²SCAN+rVV10 by our DFT code, with 0.1 eV of Gaussian smearing, from a structure that the learned potential PET-MAD had chosen and relaxed. The free sheet's HSE06 band edges, with spin–orbit shifts from r²SCAN in VASP, are placed by the electrostatic potential at the sheet's innermost atoms. The values are the cells' weighted mean.", "check_against_measurements": {"summary": "Against published spectra of 18 monolayers on clean conductors (such as those of Bruix et al.), hole barriers were 0.20 eV off (root mean square, and 0.64 at worst), and the change from one channel to another 0.13 eV off, while three monolayer transistors' electron barriers (Xing et al. and Liu et al.) were 0.16 to 0.63 eV under the calculated ones. The change from one contact to another is much less sure: in those spectra it was 0.23 eV off, no better than predicting no change (0.20), and in devices, mostly of thicker flakes that were calculated as one sheet, it was 0.34 eV off against 0.42, a gain that rests on one laboratory's series, with only 5 of 14 large calculated changes measured at half their size or more. One more measured contact gave no result, as its relaxation didn't settle. A later comparison, with one spectrum each of MoSSe, WSSe, PtTe₂, phosphorene, arsenene and PbI₂ (such as that of Sakano et al.), was worse: their hole barriers were 0.38 eV off (0.73 for phosphorene), and a change of channel 0.41 eV, against 0.73 for predicting none. Beyond those, only the dichalcogenides of Mo and W, PtSe₂, InSe and GaSe were compared. The other properties, the metallic compounds and most of the other contacts weren't.", "properties": {"electron barrier": {"bar": "missed, with an error of 0.23 eV in a change of contact in spectra, against 0.20 for predicting no change, though it met the bar in devices and, over all the spectra, for a change of channel", "least_change_taken_as_resolved": "0.45 eV"}, "hole barrier": {"bar": "missed, with an error of 0.23 eV in a change of contact in spectra, against 0.20 for predicting no change, though it met the bar in devices and, over all the spectra, for a change of channel", "least_change_taken_as_resolved": "0.45 eV"}}, "failed": {"a barrier's change between two contacts, against spectra": "an error in a change of 0.23 eV, against a bar of 0.40 and 0.20 for predicting no change, though it beat that against devices"}}, "limits": "This is an ideal, clean and static contact to an undoped sheet, unlike a metal that is evaporated straight onto one. The free sheet's edges are moved rigidly, which leaves out the contact's screening of the gap and the mixing of their states. Barriers read from transistors can be far lower. Only pure Fe, Co and Ni have spin, and no charge density wave is looked for. The sheet can shift one thin slab's work function by up to about 0.3 eV.", "definitions": "The electron barrier is the sheet's conduction edge less the Fermi level, and the hole barrier the Fermi level less its valence edge. The spacing is between the two facing planes of atoms. The work of separation parts the two without letting either relax.", "free_sheet": {"structure": "2H", "lattice_A": [3.17, 3.17], "ionisation_energy_eV": 5.89, "electron_affinity_eV": 3.823}, "values": {"electron_barrier_eV": 1.141, "hole_barrier_eV": 0.925, "work_function_of_slab_underside_eV": 4.909, "vacuum_level_change_on_adding_sheet_eV": 0.066, "rigid_work_of_separation_J_per_m2": 0.291, "spacing_between_outer_planes_A": 3.403}, "cells": [{"contact_thickness": "2 layers", "contact_strains": [0.0192, -0.0193], "area_A2": 130.5, "weight": 1, "values": {"electron_barrier_eV": 1.141, "hole_barrier_eV": 0.925, "work_function_of_slab_underside_eV": 4.909, "vacuum_level_change_on_adding_sheet_eV": 0.066, "rigid_work_of_separation_J_per_m2": 0.291, "spacing_between_outer_planes_A": 3.403}, "largest_force_eV_per_A": 0.01, "structure_from_learned_potential": {"cell_A": [[-3.17, 10.98, 0.0], [-11.093, -2.745, 0.0], [0.0, 0.0, 35.769]], "symbols": ["W", "S", "S", "W", "S", "S", "W", "S", "S", "W", "S", "S", "W", "S", "S", "W", "S", "S", "W", "S", "S", "W", "S", "S", "W", "S", "S", "W", "S", "S", "W", "S", "S", "W", "S", "S", "W", "S", "S", "W", "S", "S", "W", "S", "S", "Se", "Se", "Se", "Se", "Se", "Se", "Se", "Se", "Se", "Se", "Zr", "Zr", "Zr", "Zr", "Zr", "Zr", "Zr", "Zr", "Zr", "Zr", "Si", "Si", "Si", "Si", "Si", "Si", "Si", "Si", "Si", "Si", "Si", "Si", "Si", "Si", "Si", "Si", "Si", "Si", "Si", "Si", "Zr", "Zr", "Zr", "Zr", "Zr", "Zr", "Zr", "Zr", "Zr", "Zr", "Se", "Se", "Se", "Se", "Se", "Se", "Se", "Se", "Se", "Se", "Se", "Se", "Se", "Se", "Se", "Se", "Se", "Se", "Se", "Se", "Zr", "Zr", "Zr", "Zr", "Zr", "Zr", "Zr", "Zr", "Zr", "Zr", "Si", "Si", "Si", "Si", "Si", "Si", "Si", "Si", "Si", "Si", "Si", "Si", "Si", "Si", "Si", "Si", "Si", "Si", "Si", "Si", "Zr", "Zr", "Zr", "Zr", "Zr", "Zr", "Zr", "Zr", "Zr", "Zr", "Se", "Se", "Se", "Se", "Se", "Se", "Se", "Se", "Se", "Se"], "positions_A": [[-22.21, 6.432, 27.198], [-22.217, 8.261, 28.762], [-22.2, 8.266, 25.642], [-23.795, 9.176, 27.19], [-23.803, 11.005, 28.755], [-23.78, 11.01, 25.637], [-25.38, 11.92, 27.182], [-25.389, 13.748, 28.748], [-25.365, 13.754, 25.628], [-19.041, 6.428, 27.209], [-19.034, 8.263, 28.766], [-19.044, 8.252, 25.645], [-20.624, 9.175, 27.209], [-20.623, 11.007, 28.769], [-20.625, 11.0, 25.645], [-22.208, 11.921, 27.206], [-22.212, 13.751, 28.769], [-22.209, 13.75, 25.644], [-23.794, 14.666, 27.202], [-23.8, 16.496, 28.767], [-23.791, 16.499, 25.644], [-15.871, 6.43, 27.183], [-15.864, 8.261, 28.743], [-15.878, 8.26, 25.619], [-17.456, 9.174, 27.192], [-17.446, 11.008, 28.749], [-17.467, 11.002, 25.629], [-19.042, 11.918, 27.2], [-19.03, 13.754, 28.755], [-19.053, 13.743, 25.637], [-20.627, 14.662, 27.206], [-20.616, 16.498, 28.762], [-20.634, 16.486, 25.644], [-12.702, 6.43, 27.177], [-12.71, 8.258, 28.743], [-12.689, 8.263, 25.62], [-14.286, 9.175, 27.174], [-14.292, 11.004, 28.738], [-14.277, 11.006, 25.611], [-15.87, 11.92, 27.172], [-15.873, 13.749, 28.735], [-15.867, 13.752, 25.607], [-17.456, 14.665, 27.175], [-17.453, 16.494, 28.737], [-17.458, 16.497, 25.61], [-6.181, 9.065, 22.159], [-4.117, 6.041, 22.159], [-2.056, 3.018, 22.165], [0.0, -0.002, 22.171], [-9.187, 7.131, 22.165], [-7.131, 4.117, 22.171], [-5.074, 1.103, 22.165], [-12.206, 5.214, 22.164], [-10.146, 2.191, 22.159], [-8.081, -0.831, 22.159], [-6.654, 6.587, 21.037], [-4.594, 3.569, 21.038], [-2.534, 0.551, 21.038], [-3.643, 8.51, 21.038], [-9.664, 4.664, 21.037], [-7.605, 1.646, 21.037], [-5.544, -1.373, 21.037], [-1.582, 5.488, 21.039], [-10.615, -0.278, 21.039], [-11.724, 7.682, 21.038], [-5.149, 7.548, 18.882], [-3.089, 4.528, 18.883], [-1.029, 1.509, 18.883], [-13.232, 6.724, 18.883], [-8.16, 5.626, 18.882], [-6.1, 2.607, 18.883], [-4.04, -0.412, 18.882], [-11.171, 3.705, 18.883], [-9.111, 0.685, 18.882], [-10.22, 8.645, 18.882], [-7.687, 8.096, 18.892], [-5.627, 5.077, 18.892], [-3.567, 2.058, 18.892], [-4.676, 10.018, 18.892], [-10.697, 6.174, 18.892], [-8.637, 3.155, 18.892], [-6.577, 0.136, 18.892], [-2.615, 6.998, 18.891], [-11.649, 1.234, 18.892], [-9.588, -1.786, 18.892], [-6.181, 9.058, 16.728], [-4.12, 6.039, 16.728], [-2.06, 3.019, 16.728], [0.0, 0.0, 16.728], [-9.192, 7.137, 16.728], [-7.132, 4.117, 16.728], [-5.071, 1.098, 16.728], [-12.203, 5.215, 16.728], [-10.143, 2.196, 16.728], [-8.082, -0.824, 16.728], [-6.656, 6.588, 15.687], [-4.596, 3.568, 15.687], [-2.536, 0.549, 15.687], [-3.645, 8.509, 15.687], [-9.667, 4.666, 15.687], [-7.607, 1.647, 15.687], [-5.547, -1.372, 15.687], [-1.585, 5.49, 15.687], [-10.618, -0.274, 15.687], [-11.727, 7.686, 15.687], [-6.181, 9.058, 13.494], [-4.12, 6.039, 13.494], [-2.06, 3.019, 13.494], [0.0, 0.0, 13.494], [-9.192, 7.137, 13.494], [-7.132, 4.117, 13.494], [-5.071, 1.098, 13.494], [-12.203, 5.215, 13.494], [-10.143, 2.196, 13.494], [-8.082, -0.824, 13.494], [-6.656, 6.588, 12.453], [-4.596, 3.568, 12.453], [-2.536, 0.549, 12.453], [-3.645, 8.509, 12.453], [-9.667, 4.666, 12.453], [-7.607, 1.647, 12.453], [-5.547, -1.372, 12.453], [-1.585, 5.49, 12.453], [-10.618, -0.274, 12.453], [-11.727, 7.686, 12.453], [-5.15, 7.548, 10.29], [-3.09, 4.529, 10.29], [-1.03, 1.51, 10.29], [-13.233, 6.725, 10.29], [-8.162, 5.627, 10.29], [-6.101, 2.608, 10.29], [-4.041, -0.412, 10.29], [-11.173, 3.706, 10.29], [-9.112, 0.686, 10.29], [-10.222, 8.646, 10.29], [-7.686, 8.098, 10.29], [-5.626, 5.078, 10.29], [-3.566, 2.059, 10.29], [-4.675, 10.019, 10.29], [-10.697, 6.176, 10.29], [-8.637, 3.157, 10.29], [-6.577, 0.137, 10.29], [-2.615, 7.0, 10.29], [-11.648, 1.235, 10.29], [-9.588, -1.784, 10.29], [-6.181, 9.058, 8.139], [-4.12, 6.039, 8.139], [-2.06, 3.019, 8.139], [0.0, 0.0, 8.139], [-9.192, 7.137, 8.139], [-7.132, 4.117, 8.139], [-5.071, 1.098, 8.139], [-12.203, 5.215, 8.139], [-10.143, 2.196, 8.139], [-8.082, -0.824, 8.139], [-6.656, 6.588, 7.0], [-4.596, 3.568, 7.0], [-2.536, 0.549, 7.0], [-3.645, 8.509, 7.0], [-9.667, 4.666, 7.0], [-7.607, 1.647, 7.0], [-5.547, -1.372, 7.0], [-1.585, 5.49, 7.0], [-10.618, -0.274, 7.0], [-11.727, 7.686, 7.0]]}, "structure_after_dft": {"cell_A": [[-3.17, 10.98, 0.0], [-11.093, -2.745, 0.0], [0.0, 0.0, 35.769]], "symbols": ["W", "S", "S", "W", "S", "S", "W", "S", "S", "W", "S", "S", "W", "S", "S", "W", "S", "S", "W", "S", "S", "W", "S", "S", "W", "S", "S", "W", "S", "S", "W", "S", "S", "W", "S", "S", "W", "S", "S", "W", "S", "S", "W", "S", "S", "Se", "Se", "Se", "Se", "Se", "Se", "Se", "Se", "Se", "Se", "Zr", "Zr", "Zr", "Zr", "Zr", "Zr", "Zr", "Zr", "Zr", "Zr", "Si", "Si", "Si", "Si", "Si", "Si", "Si", "Si", "Si", "Si", "Si", "Si", "Si", "Si", "Si", "Si", "Si", "Si", "Si", "Si", "Zr", "Zr", "Zr", "Zr", "Zr", "Zr", "Zr", "Zr", "Zr", "Zr", "Se", "Se", "Se", "Se", "Se", "Se", "Se", "Se", "Se", "Se", "Se", "Se", "Se", "Se", "Se", "Se", "Se", "Se", "Se", "Se", "Zr", "Zr", "Zr", "Zr", "Zr", "Zr", "Zr", "Zr", "Zr", "Zr", "Si", "Si", "Si", "Si", "Si", "Si", "Si", "Si", "Si", "Si", "Si", "Si", "Si", "Si", "Si", "Si", "Si", "Si", "Si", "Si", "Zr", "Zr", "Zr", "Zr", "Zr", "Zr", "Zr", "Zr", "Zr", "Zr", "Se", "Se", "Se", "Se", "Se", "Se", "Se", "Se", "Se", "Se"], "positions_A": [[-22.208, 6.436, 27.103], [-22.217, 8.263, 28.67], [-22.199, 8.271, 25.547], [-23.793, 9.18, 27.096], [-23.802, 11.007, 28.663], [-23.778, 11.015, 25.542], [-25.376, 11.923, 27.088], [-25.387, 13.75, 28.655], [-25.361, 13.757, 25.531], [-19.038, 6.43, 27.118], [-19.031, 8.263, 28.677], [-19.042, 8.252, 25.552], [-20.621, 9.176, 27.117], [-20.622, 11.007, 28.679], [-20.623, 11.002, 25.55], [-22.206, 11.924, 27.114], [-22.212, 13.753, 28.678], [-22.206, 13.754, 25.55], [-23.792, 14.67, 27.109], [-23.8, 16.498, 28.675], [-23.789, 16.504, 25.549], [-15.869, 6.431, 27.09], [-15.86, 8.262, 28.65], [-15.88, 8.26, 25.523], [-17.454, 9.175, 27.1], [-17.442, 11.008, 28.66], [-17.469, 11.003, 25.536], [-19.039, 11.919, 27.111], [-19.026, 13.754, 28.668], [-19.053, 13.743, 25.548], [-20.624, 14.664, 27.118], [-20.612, 16.499, 28.674], [-20.633, 16.485, 25.552], [-12.698, 6.432, 27.08], [-12.707, 8.258, 28.647], [-12.686, 8.266, 25.52], [-14.283, 9.176, 27.077], [-14.289, 11.002, 28.643], [-14.277, 11.009, 25.514], [-15.869, 11.92, 27.079], [-15.869, 13.749, 28.642], [-15.868, 13.753, 25.512], [-17.454, 14.665, 27.084], [-17.449, 16.496, 28.644], [-17.459, 16.496, 25.515], [-6.182, 9.069, 22.128], [-4.116, 6.045, 22.128], [-2.055, 3.022, 22.134], [-0.001, 0.001, 22.138], [-9.188, 7.127, 22.138], [-7.132, 4.117, 22.143], [-5.075, 1.107, 22.137], [-12.208, 5.214, 22.133], [-10.146, 2.188, 22.126], [-8.081, -0.836, 22.128], [-6.656, 6.588, 21.011], [-4.596, 3.571, 21.01], [-2.537, 0.554, 21.011], [-3.646, 8.513, 21.011], [-9.667, 4.664, 21.011], [-7.607, 1.646, 21.012], [-5.546, -1.373, 21.012], [-1.585, 5.49, 21.012], [-10.618, -0.278, 21.011], [-11.727, 7.681, 21.011], [-5.151, 7.549, 18.86], [-3.09, 4.53, 18.86], [-1.03, 1.51, 18.859], [-13.234, 6.725, 18.86], [-8.161, 5.627, 18.861], [-6.102, 2.608, 18.861], [-4.042, -0.411, 18.86], [-11.173, 3.705, 18.86], [-9.112, 0.685, 18.86], [-10.221, 8.645, 18.86], [-7.686, 8.098, 18.876], [-5.626, 5.079, 18.876], [-3.566, 2.06, 18.875], [-4.675, 10.02, 18.875], [-10.697, 6.175, 18.875], [-8.637, 3.156, 18.876], [-6.577, 0.137, 18.876], [-2.615, 7.0, 18.875], [-11.648, 1.235, 18.874], [-9.588, -1.785, 18.875], [-6.181, 9.058, 16.709], [-4.12, 6.039, 16.709], [-2.06, 3.019, 16.709], [0.0, 0.0, 16.709], [-9.192, 7.137, 16.709], [-7.132, 4.117, 16.709], [-5.071, 1.098, 16.709], [-12.203, 5.215, 16.709], [-10.143, 2.196, 16.709], [-8.082, -0.824, 16.709], [-6.656, 6.588, 15.686], [-4.596, 3.568, 15.686], [-2.536, 0.549, 15.686], [-3.645, 8.509, 15.686], [-9.667, 4.666, 15.686], [-7.607, 1.647, 15.686], [-5.547, -1.372, 15.686], [-1.585, 5.49, 15.686], [-10.618, -0.274, 15.686], [-11.727, 7.686, 15.686], [-6.181, 9.058, 13.561], [-4.12, 6.039, 13.561], [-2.06, 3.019, 13.561], [0.0, 0.0, 13.561], [-9.192, 7.137, 13.561], [-7.132, 4.117, 13.561], [-5.071, 1.098, 13.561], [-12.203, 5.215, 13.561], [-10.143, 2.196, 13.561], [-8.082, -0.824, 13.561], [-6.656, 6.588, 12.537], [-4.596, 3.568, 12.537], [-2.536, 0.549, 12.537], [-3.645, 8.509, 12.537], [-9.667, 4.666, 12.537], [-7.607, 1.647, 12.537], [-5.547, -1.372, 12.537], [-1.585, 5.49, 12.537], [-10.618, -0.274, 12.537], [-11.727, 7.686, 12.537], [-5.15, 7.548, 10.379], [-3.09, 4.529, 10.379], [-1.03, 1.51, 10.379], [-13.233, 6.725, 10.379], [-8.162, 5.627, 10.379], [-6.101, 2.608, 10.379], [-4.041, -0.412, 10.379], [-11.173, 3.706, 10.379], [-9.112, 0.686, 10.379], [-10.222, 8.646, 10.379], [-7.686, 8.098, 10.379], [-5.626, 5.078, 10.379], [-3.566, 2.059, 10.379], [-4.675, 10.019, 10.379], [-10.697, 6.176, 10.379], [-8.637, 3.157, 10.379], [-6.577, 0.137, 10.379], [-2.615, 7.0, 10.379], [-11.648, 1.235, 10.379], [-9.588, -1.784, 10.379], [-6.181, 9.058, 8.236], [-4.12, 6.039, 8.236], [-2.06, 3.019, 8.236], [0.0, 0.0, 8.236], [-9.192, 7.137, 8.236], [-7.132, 4.117, 8.236], [-5.071, 1.098, 8.236], [-12.203, 5.215, 8.236], [-10.143, 2.196, 8.236], [-8.082, -0.824, 8.236], [-6.656, 6.588, 7.11], [-4.596, 3.568, 7.11], [-2.536, 0.549, 7.11], [-3.645, 8.509, 7.11], [-9.667, 4.666, 7.11], [-7.607, 1.647, 7.11], [-5.547, -1.372, 7.11], [-1.585, 5.49, 7.11], [-10.618, -0.274, 7.11], [-11.727, 7.686, 7.11]]}}], "run_times": ["starting structure from the learned potential PET-MAD (165 atoms): 67 s on 16 vCPUs (AMD EPYC).", "r²SCAN+rVV10 relaxation in our DFT code (165 atoms): 834 s on 60 vCPUs (AMD EPYC).", "r²SCAN+rVV10 single point in our DFT code (165 atoms): 726 s on 60 vCPUs (AMD EPYC).", "r²SCAN+rVV10 single points on the whole and its two parts in our DFT code (165 atoms): 175 s on 60 vCPUs (AMD EPYC)."]}